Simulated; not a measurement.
{"formula": "CsCu2ICl2", "space_group": "P2_1/m", "property": "Seebeck coefficient against doping and temperature", "of": {"carriers": "holes"}, "method": {"name": "Boltzmann equation at a constant relaxation time, on r²SCAN's bands with spin–orbit coupling and without rVV10", "program": "The DFT code and BoltzTraP2 26.3.1", "known_error": "In our only tests with gaps over 1 eV in r²SCAN, on three oxides and TiCoSb, whose gaps reach 2.2 eV, it fell short of all 14 measured coefficients, typically by a third."}, "notes": ["BoltzTraP2 interpolated the bands from 97 k-points that symmetry leaves distinct, and misses further points near the edges by about 1 meV.", "Each mass is that of one parabolic band with as many holes and the same conductivity or Seebeck coefficient.", "The values without an axis are for grains of all orientations side by side. In so low a symmetry the axes are the conductivity's principal ones, which are found anew at each doping and temperature.", "While one sign of carrier conducts, the coefficient depends on how the relaxation time changes with energy, and not on its length. The second set of values has scattering in proportion to the density of states, which in doped crystals missed measurements by more, nearly always falling short, and sometimes had the wrong sign.", "Doping only moves the Fermi level in the static crystal's bands, which is crude at 10²¹ per cm³. Phonon drag and polarons are left out, and whether the crystal can be so doped or so heated isn't calculated.", "The remaining notes are on the crystal's structure and ground state.", "r²SCAN+rVV10 puts Cu's and Ag's filled d levels too high, so such a compound's gap is typically 1 to 2 eV too narrow, and can close."], "caution": "Some of these results are doubtful; see the notes after them.", "values": {"net_doping_per_cm3": [1e+18, 1e+19, 1e+20, 1e+21], "seebeck_coefficient_microvolt_per_K": {"300 K": [652, 454, 259, 77], "600 K": [732, 534, 336, 143], "900 K": [786, 588, 390, 196]}, "seebeck_coefficient_with_scattering_by_density_of_states_microvolt_per_K": {"300 K": [585, 388, 197, 30], "600 K": [683, 484, 287, 93], "900 K": [738, 539, 341, 145]}, "seebeck_coefficient_by_axis_microvolt_per_K": {"best conducting": {"300 K": [645, 447, 251, 59], "600 K": [711, 513, 314, 166], "900 K": [811, 612, 415, 222]}, "second": {"300 K": [668, 470, 275, 93], "600 K": [752, 554, 356, 114], "900 K": [754, 556, 357, 157]}, "third": {"300 K": [624, 426, 234, 109], "600 K": [749, 551, 355, 176], "900 K": [808, 610, 412, 220]}}, "conductivity_over_relaxation_time_1e18_per_ohm_m_s": {"300 K": [0.0062, 0.062, 0.59, 4.0], "600 K": [0.0029, 0.029, 0.28, 2.2], "900 K": [0.0016, 0.016, 0.16, 1.4]}, "conductivity_over_relaxation_time_by_axis_1e18_per_ohm_m_s": {"best conducting": {"300 K": [0.01, 0.1, 0.95, 5.9], "600 K": [0.0042, 0.042, 0.4, 3.1], "900 K": [0.0024, 0.024, 0.24, 2.1]}, "second": {"300 K": [0.0073, 0.072, 0.7, 5.3], "600 K": [0.0039, 0.039, 0.38, 2.9], "900 K": [0.0021, 0.021, 0.2, 1.6]}, "third": {"300 K": [0.0014, 0.013, 0.12, 0.64], "600 K": [0.00061, 0.0061, 0.059, 0.48], "900 K": [0.00038, 0.0038, 0.038, 0.33]}}, "fermi_level_below_the_valence_band_top_eV": {"300 K": [-0.14, -0.08, -0.02, 0.07], "600 K": [-0.35, -0.23, -0.11, 0.02], "900 K": [-0.59, -0.41, -0.23, -0.04]}, "conductivity_mass_in_electron_masses": {"300 K": [4.5, 4.5, 4.8, 7.1], "600 K": [9.7, 9.8, 10, 13], "900 K": [17, 17, 18, 21]}, "seebeck_mass_in_electron_masses": {"300 K": [3.4, 3.4, 3.4, 2.7], "600 K": [3.2, 3.2, 3.2, 2.9], "900 K": [3.2, 3.2, 3.2, 3.1]}, "highest_power_factor_over_relaxation_time_1e10_W_per_m_K2_s": {"300 K": 4.7, "600 K": 5.0, "900 K": 5.2}, "doping_at_that_power_factor_per_cm3": {"300 K": 3e+20, "600 K": 5e+20, "900 K": 1e+21}, "seebeck_coefficient_at_that_power_factor_microvolt_per_K": {"300 K": 181, "600 K": 197, "900 K": 196}, "gap_of_these_bands_eV": 2.5}, "structure": {"cell": {"a": 7.481, "b": 5.538, "c": 8.487, "beta": 110.19}, "sites": [["Cs", "2e", 0.1654, 0.25, 0.3586], ["Cu", "4f", 0.3878, 0.5088, 0.8501], ["I", "2e", 0.7015, 0.25, 0.9151], ["Cl", "2e", 0.1226, 0.25, 0.7494], ["Cl", "2e", 0.6393, 0.25, 0.3839]], "relaxed_in": "r²SCAN+rVV10", "starting_structure": "a calculated one from the Materials Project"}, "ground_state": {"method": "r²SCAN+rVV10", "program": "dft", "energy_above_hull_meV_per_atom": 0, "magnetic_order": "none"}, "notes_on_the_results": {"notes": ["The bands have a gap of 2.50 eV, against a gap of 2.54 eV without spin–orbit coupling.", "Within 0.3 eV of their top, the valence bands have maxima at Γ (one valley), at the zone-boundary point k = (0, 0.5, 0.5) (one valley, 0.14 eV lower), at Γ (one valley, 0.22 eV lower) and at a point near k = (0, 0.33, 0) (2 valleys, 0.25 eV lower). Here k is in the reciprocal axes of the conventional cell. Valleys with a barrier of under 15 meV between them count as one.", "The highest power factor is sought among the dopings of 10¹⁷ to 10²¹ per cm³ that give the coefficient the carriers' own sign, and leave the Fermi level within 0.5 eV of the gap. At 900 K it is still rising at one of those limits."]}, "run_times": {"this_property": ["r²SCAN single point, 2 runs (12 atoms): 10 s (36 k-points) and 19 s (120 k-points) on 4 vCPUs (AMD EPYC).", "r²SCAN single point with band energies (12 atoms, 36 k-points, bands at 75 k-points): 14 s on 16 vCPUs (AMD EPYC).", "r²SCAN single point with band energies (12 atoms, 36 k-points, bands at 5 k-points): 10 s on 4 vCPUs (AMD EPYC).", "r²SCAN+SOC single point with band energies, 3 runs (12 atoms, 36 k-points): from 31 s (bands at 39 k-points) to 65 s (bands at 50 k-points) on 16 vCPUs (Intel Xeon), summing to 2.4 min.", "BoltzTraP2, band interpolation and Boltzmann transport (12 atoms, 16 bands, 97 irreducible k-points): 6 s on 4 vCPUs (AMD EPYC).", "BoltzTraP2, band interpolation and search for valleys (12 atoms, 16 bands, 97 irreducible k-points): 3 s on 4 vCPUs (AMD EPYC).", "Together these used 45 vCPU-minutes."]}}